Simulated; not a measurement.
{"formula": "Hf5Sn3", "space_group": "P6_3/mcm", "property": "relaxed structure and ground state", "method": {"name": "PBE0", "program": "dft", "in_general": "The crystal is relaxed with density functional theory in a plane-wave PAW code, using PBE0, a hybrid functional with a quarter of exact exchange, with spin. DFT starts from a learned potential's guess (PET-MAD or PET-OMat) where that lies near the starting structure, and from the starting structure too where the guess goes far. A few collinear magnetic orders are tried wherever a moment survives, and the relaxation keeps the starting symmetry unless such an order lowers it. All this is at 0 K, for perfectly ordered crystals, without zero-point energy, spin–orbit coupling, a Hubbard U or long-range dispersion forces. Here r²SCAN relaxes each crystal first and searches its magnetic orders. PBE0 then relaxes it again on a coarser k-mesh, and its energy is corrected to the usual mesh by the change that r²SCAN shows between the two. In HSE06, where we tested it, that leaves an error of about 2 meV per atom in an insulator, and up to 20 in a metal. Where both functionals give a crystal no moments and a gap of over 0.15 eV, and r²SCAN shows that the coarser mesh displaces its structure, that is corrected in the same way."}, "notes": ["PBE0 began from r²SCAN's result, and ran on a coarser k-mesh. Its energy is corrected to the usual mesh by the change that r²SCAN shows between the two, which in a metal leaves it uncertain by 5 to 20 meV per atom."], "values": {"volume_Å3_per_atom": 21.83, "density_g_per_cm3": 11.87, "formation_energy_eV_per_atom": -0.465, "band_gap_eV": 0.0, "magnetic_order": "none"}, "structure": {"cell": {"a": 8.409, "c": 5.705}, "sites": [["Hf", "4d", "1/3", "2/3", 0], ["Hf", "6g", 0.2465, 0, 0.25], ["Sn", "6g", 0.6072, 0, 0.25]], "relaxed_in": "PBE0", "starting_structure": "a measured one from the Crystallography Open Database", "before_relaxation": {"space_group": "P6_3/mcm", "cell": {"a": 8.376, "c": 5.737}, "sites": [["Hf", "4d", "1/3", "2/3", 0], ["Hf", "6g", 0.24, 0, 0.25], ["Sn", "6g", 0.615, 0, 0.25]]}}, "measured": ["Measured at an unlisted temperature: a = 8.376 Å and c = 5.737 Å (Monatshefte für Chemie 91, 1174, 1960; COD 1523285). The relaxed volume is 0.2% larger. In the measured cell, the relaxed fractional coordinates put every atom within 0.07 Å of its measured place."], "notes_on_the_results": {"notes": ["Relaxed Hf₅Sn₃: space group P6_3/mcm, 16 atoms in the primitive cell, 21.83 Å³ per atom, 11.87 g/cm³", "Neighbours: Hf1 has 8 Hf (2 at 2.85 and 6 at 3.53 Å) and 6 Sn at 2.96 Å. Hf2 has 5 Sn (2 at 2.89, 1 at 3.03 and 2 at 3.11 Å) and 10 Hf (8 at 3.53 and 2 at 3.59 Å). Sn has 9 Hf at 2.89 to 3.11 Å and 2 Sn at 3.37 Å.", "Formation energy: −0.465 eV per atom, from hcp Hf (space group P6_3/mmc) and grey Sn (space group Fd-3m).", "Magnetism: no moments. No lower state with moments came from a search in r²SCAN.", "r²SCAN had relaxed the crystal to 21.82 Å³ per atom.", "Band gap (PBE0): none, so it is a metal."]}, "run_times": {"this_calculation": ["r²SCAN single point, 7 runs (16 atoms): from 15 s (45 k-points) to 45 s (324 k-points) on 4 vCPUs, summing to 3.4 min.", "r²SCAN relaxation (16 atoms, 175 k-points, 4 steps): 16 s on 16 vCPUs (AMD EPYC).", "PBE0 relaxation (16 atoms, 45 k-points, 4 steps): 3.9 min on 32 vCPUs (AMD EPYC).", "Together these used 2.4 vCPU-hours."]}}